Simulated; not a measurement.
{"property": "adsorption energy", "adsorbate": "SiH2(NHtBu)2", "adsorbate_name": "bis(tert-butylamino)silane", "adsorbate_formula": "C8H22N2Si", "surface": "amorphous SiO₂ with 4.1 OH per nm²", "series": ["Adsorption of the disubstituted silanes, SiH2X2, on amorphous SiO₂ with 4.1 OH per nm², changing the group X", "Adsorption of SiH2(NHtBu)2 on hydroxylated amorphous oxides, changing the oxide", "Adsorption of SiH2(NHtBu)2 on hydroxylated SiO₂, changing its form and face", "Adsorption of SiH2(NHtBu)2 on the metals, nitrides and oxides that meet in selective deposition, changing the surface", "Adsorption of SiH2(NHtBu)2 on amorphous SiO₂, changing how the surface is ended"], "definition": "The energy of the slab with one adsorbate, less those of the relaxed clean slab and the free adsorbate, so that a negative one means binding. It has no zero-point, thermal or spin–orbit term.", "method": "Plane-wave PAW DFT, with a dipole correction and Gaussian smearing of 0.01 eV, extrapolated to none. r²SCAN+rVV10 relaxed the slabs at a cutoff of 570 eV with the Γ point. rev-vdW-DF2, RPBE-D3, HSE06-D3 and ωB97M-V are self-consistent single points on those structures, at 510 eV (570 for ωB97M-V). D3 is the dftd3 library's, with zero damping for RPBE and Becke–Johnson damping for HSE06. The free adsorbate is in a box, at Γ, relaxed from a conformer that the learned potential OrbMol chose. The DFT code's cutoffs are the middle of a smooth edge, and its single points have its search for lower electronic states. The slab's runs have no spin, and that with the adsorbate was tested for a magnetic state.", "slab": "The slab was cut from a glass that the learned potential PET-MAD-S 1.6 quenched from the melt, and that r²SCAN+rVV10 relaxed to zero stress. Its lower part is held, and the cut bonds there are capped with H or OH. That potential chose which silanols to condense, and annealed the top, and r²SCAN+rVV10 then chose among several forms. Its cell has 60 O, 29 Si and 12 H, and one adsorbate on one side, which is 0.69 per nm².", "search": "The learned potential PET-MAD with D3 and another learned potential proposed poses from 240 starts and 48 further moves. DFT took a few steps in 10 trials, and went on to relax 4. The search was for the whole molecule, and didn't look for its reactions, whose products may lie much lower. Starts were put in contact, so a barrier may lie between the gas and a structure here.", "known_errors": "Against 14 measured energies of small molecules on hydroxylated silica, r²SCAN+rVV10 failed our check. It missed them by 0.51 eV on average (95% of their mean), mostly binding too strongly, and changes between like cases by 0.30 eV (326%). The other methods' errors in the energies were 83% in rev-vdW-DF2, 78% in RPBE-D3, 101% in HSE06-D3 and 93% in ωB97M-V. All but one of those cases set a powder against the best site of a small patch of glass, which has deep hollows and strained Si. They leave out additions across a Si–O bond, by a rule made after the first results. On quartz, the one crystal, r²SCAN+rVV10's error was 5%. None of those adsorbates had Si. In 76 adsorptions of molecules on silicon and, less often, its oxide and nitride, mostly weak ones, the mean differences from our values corrected to CCSD(T) were 8% (0.05 eV) for r²SCAN+rVV10, 10% for rev-vdW-DF2, 12% for ωB97M-V, 15% for RPBE-D3 and 17% for HSE06-D3. In 70 random cases, two searches that were at least as thorough as this one differed by over 0.05 eV in five (by up to 1.2 eV, or about 50%), and in a sixth only one of them found a minimum with the molecule whole. So a lower structure is missed in a few per cent or more. In 25 cases, 1.3 to 2 times the area moved the energy by 0.02 eV on average (1%), and 0.19 at most. In 27 cases on nine crystalline faces, a slab half as thick again moved it by 0.01 eV on average (1%) and 0.08 at most, but on rutile TiO₂(110) the thickness moved it by up to 0.3 eV (12%). ", "notes": ["This is one patch of 1.5 nm² of one glass, whose sites differ from each other and from other patches'. It has strained small rings, and hollows about 5 Å deep.", "The energies here count from a higher, metastable form."], "adsorption_energy_eV": {"r²SCAN+rVV10": -1.23, "rev-vdW-DF2": -1.16, "RPBE-D3": -1.22, "HSE06-D3": -1.38, "ωB97M-V": -1.26}, "agreement": "The 5 functionals agree on the sign. They span 0.22 eV, or 18% of r²SCAN+rVV10's value.", "log10_of_the_desorption_rate_per_s": {"about": "Only an estimate, which takes the binding energy for the barrier. Its prefactor of 1e16 per second is assumed, and could be off by two or three powers of ten. Each 0.1 eV of error in the energy is about another, and r²SCAN+rVV10 mostly binds too strongly, so the true rate is probably higher, and may lie outside the range. A reaction may come first.", "150 °C": {"r²SCAN+rVV10": 1, "range_over_the_functionals": [0, 2]}, "300 °C": {"r²SCAN+rVV10": 5, "range_over_the_functionals": [4, 6]}}, "in_r²SCAN+rVV10": {"geometry": {"about": "A bond here is a distance within 0.4 Å of the sum of two covalent radii, or 0.3 Å with H.", "binding": "No atom of it is within bonding distance of the surface. It accepts 1 hydrogen bond.", "hydrogen_bonds_ang": [{"surface O–H···N": 1.78}], "height_of_its_lowest_C_over_the_outermost_O_ang": -1.14, "its_most_changed_bonds_free_and_adsorbed_ang": {"C–N": [[1.469, 1.494], [1.468, 1.48]], "Si–N": [[1.72, 1.739], [1.712, 1.708]]}, "largest_move_in_the_slab_but_for_H_ang": {"O": 0.25}, "shortest_distance_to_its_periodic_images_ang": 4.06}, "parts_of_the_energy_eV": {"straining_the_slab": 0.16, "straining_the_adsorbate": 0.15, "between_its_periodic_images_without_the_slab": -0.01, "joining_the_two_in_those_shapes": -1.53}, "rVV10's_term_within_the_whole_eV": -0.63, "bader_charges_e": {"net_on_the_adsorbate's_atoms": 0.11, "at_its_closest_bonds_before_and_after": {"surface H (which had bonds to 1 O)": [0.61, 0.63], "adsorbate N (which had bonds to 1 C, 1 H and 1 Si)": [-1.55, -1.52]}}, "dipole_of_the_free_adsorbate_debye": 1.26, "shift_of_the_vacuum_level_on_adsorption_eV": -0.15, "other_relaxed_structures": [{"binding": "No atom of it is within bonding distance of the surface. It accepts 1 hydrogen bond.", "energy_from_the_same_zero_eV": -1.2}, {"binding": "No atom of it is within bonding distance of the surface. It donates 1 hydrogen bond and accepts 1 hydrogen bond.", "energy_from_the_same_zero_eV": -1.19}], "structure": {"about": "In Å, from the slab's nearest atom, with z along the outward normal.", "cell_ang": [[12.048, 0.0, 0.0], [-0.184, 12.041, 0.0], [0.0, 0.0, 35.0]], "adsorbate": ["Si 1.93 1.80 0.06", "H 0.85 2.57 0.76", "H 1.60 1.85 -1.39", "C 4.53 4.06 -1.01", "C 3.90 3.84 0.38", "C 2.71 4.78 0.54", "C 4.93 4.13 1.47", "N 3.44 2.45 0.52", "H 4.86 5.09 -1.13", "H 5.40 3.40 -1.14", "H 3.81 3.82 -1.80", "H 2.21 4.63 1.50", "H 3.04 5.82 0.47", "H 1.98 4.63 -0.27", "H 5.35 5.13 1.34", "H 5.74 3.41 1.43", "H 4.46 4.07 2.45", "H 4.22 1.80 0.47", "C 1.19 -1.86 1.77", "C 1.86 -0.49 1.80", "C 3.33 -0.63 2.18", "C 1.13 0.41 2.80", "N 1.72 0.12 0.44", "H 0.14 -1.78 1.49", "H 1.70 -2.51 1.05", "H 1.26 -2.34 2.75", "H 3.86 -1.22 1.43", "H 3.81 0.35 2.26", "H 3.43 -1.14 3.14", "H 0.09 0.55 2.51", "H 1.61 1.39 2.87", "H 1.17 -0.04 3.79", "H 2.17 -0.49 -0.25"], "nearest_atoms_of_the_slab": ["H 0.00 0.00 0.00", "H -0.22 3.85 0.04", "H 7.56 2.82 0.02", "O 2.46 -3.43 -1.16", "O 7.28 1.89 0.13", "O 1.96 1.04 -3.84", "O 1.70 3.70 -3.41", "O 1.96 6.31 -2.35", "O -0.99 0.03 -0.12", "O 7.12 1.88 -2.52", "O 7.12 6.54 -0.66", "O 2.93 -1.29 -2.75", "O -0.96 4.44 -0.17", "O 4.74 -2.24 -1.09", "O 0.16 6.87 -0.61", "Si 1.29 2.43 -4.37", "Si 7.37 0.97 -1.17", "O 8.34 4.23 -0.39", "O 6.19 -0.13 -1.07", "Si 3.55 -2.65 -2.09", "Si -0.85 5.71 -1.18", "Si 1.17 5.24 -3.30", "H 7.06 7.48 -0.89", "O -1.34 0.94 -2.61", "Si 1.16 7.57 -1.68", "O -0.33 5.24 -2.67", "Si 8.24 5.58 -1.30", "O 6.40 7.10 -3.54"]}}, "orbital_levels_from_the_vacuum_eV": {"about": "A thin slab's edges differ from a thick crystal's, and may be those of either face. An empty level within 1.2 eV of the vacuum is left out.", "r²SCAN+rVV10": {"clean_slab_over_the_whole_zone": {"highest_filled": -8.15, "lowest_empty": -1.94}, "free_adsorbate": {"highest_filled": -5.37}, "with_the_adsorbate_on_the_mesh": {"highest_filled": -5.88, "lowest_empty": -1.76, "shares_of_those_on_the_adsorbate": [0.99, 0.06]}}, "HSE06": {"clean_slab_over_the_whole_zone": {"highest_filled": -9.09, "lowest_empty": -1.75}, "free_adsorbate": {"highest_filled": -6.06}, "with_the_adsorbate_on_the_mesh": {"highest_filled": -6.54, "lowest_empty": -1.53, "shares_of_those_on_the_adsorbate": [0.99, 0.05]}}}, "runs_below": "They are those on the slab with its adsorbate, and any that ran out of memory. The references' had like inputs, and are left out with their warnings. The first steps were stopped after six on purpose, which the DFT code can call a failure.", "run_times": ["relaxations with a learned potential, and not DFT (134 atoms): 61 s on one shared H100.", "search for poses with the learned potential PET-MAD-S 1.6.0 and D3 (134 atoms): 1,528 s on 16 vCPUs (Intel Xeon).", "r²SCAN+rVV10 first steps from several poses in the DFT code, 3 runs (134 atoms): 306 to 601 s each on 8 vCPUs (AMD EPYC).", "r²SCAN+rVV10 relaxation, 4 runs (134 atoms): 281 to 535 s each on 8 vCPUs (AMD EPYC).", "run in the DFT code that needed more memory, 3 runs: 92 to 126 s each on 8 vCPUs (AMD EPYC, Intel Xeon).", "r²SCAN+rVV10 single point, 3 runs (134 atoms): 60 to 109 s each on 16 vCPUs (AMD EPYC).", "rev-vdW-DF2 and RPBE single points (134 atoms): 62 s on 8 vCPUs (AMD EPYC).", "HSE06 single point (134 atoms): 13 s on one H200.", "ωB97M-V single point (134 atoms): 19 s on one H200."]}